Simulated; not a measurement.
{"formula": "Ga1.25Al0.75Se3", "space_group": "Cc", "property": "random alloy", "of": {"alloy": "(Ga1-xAlx)2Se3", "x": 0.375}, "method": {"name": "r²SCAN on a special quasirandom cell of 100 atoms, at 0 K and without the entropy of mixing; the gap is HSE06's without spin–orbit coupling, self-consistent on one k-point, plus what a dense mesh adds in the end members, and with degenerate band edges averaged", "program": "The DFT code, and icet 4.0 for the arrangement", "known_error": "In our tests on 150 semiconductors to which it gave 1 to 4 eV, HSE06 missed the measured gap by 0.3 eV on average, and was up to about 1 eV too narrow in ionic ones; in 15 alloys, mostly of tetrahedral semiconductors, its bowing was 0.2 eV off on average."}, "notes": ["A point with no name holds a band edge of an end member, and in the alloy may lie on a valley's slope.", "The gap with spin–orbit coupling is HSE06's, less the 0.04 eV that the coupling takes from the end members' gaps in r²SCAN, in proportion.", "The distances are means over each shared site's 4 nearest atoms.", "Al is spread evenly over 2 kinds of site, though real atoms may prefer one.", "The formation energy is relative to fcc Al, α-Ga and trigonal Se.", "Coordinates of k are in the reciprocal axes of the conventional cell."], "values": {"band_gap_eV": 2.39, "band_gap_with_spin_orbit_eV": 2.35, "gap_type": "direct", "valence_top_at": "Γ", "conduction_bottom_at": "Γ", "gaps_to_the_conduction_edge_at_other_points_eV": {"near k = (0.36, 1, −0.37)": 2.66, "zone-boundary point k = (0.5, 0.5, −0.5)": 2.76, "zone-boundary point k = (0, 1, 0)": 2.94}, "bowing_at_this_x_eV": 0.4, "end_members_gaps_in_this_structure_eV": {"Ga2Se3": 2.11, "Al2Se3": 3.04}, "mixing_energy_meV_per_atom": 1.5, "interaction_parameter_eV_per_shared_site": 0.016, "formation_energy_eV_per_atom": -0.815, "density_g_per_cm3": 4.54, "volume_Å3_per_atom": 25.2, "volume_above_vegards_law_percent": -0.2, "mean_nearest_neighbour_distances_Å": {"Ga–Se": 2.43, "Al–Se": 2.41}}, "structure": {"cell": {"a": 6.722, "b": 11.823, "c": 6.69, "beta": 108.58}, "sites": [[{"Ga": 0.625, "Al": 0.375}, "4a", 0, 0.0848, 0], [{"Ga": 0.625, "Al": 0.375}, "4a", 0.0321, 0.2517, 0.5031], ["Se", "4a", 0.1351, 0.4143, 0.364], ["Se", "4a", 0.1459, 0.255, 0.8887], ["Se", "4a", 0.1597, 0.0787, 0.3842]], "relaxed_in": "r²SCAN", "starting_structure": "one between the relaxed Ga2Se3 and Al2Se3, both begun in the structure of Ga2Se3, which is a measured one from the Crystallography Open Database"}, "ground_state": {"method": "r²SCAN", "program": "dft", "energy_above_hull_meV_per_atom": 1}, "notes_on_the_results": {"notes": ["The bowing is of the gap at Γ, which is 2.11 eV in Ga2Se3 and 3.11 in Al2Se3.", "The structure is the supercell's average, in Ga2Se3's symmetry, and the atoms lie up to 0.04 Å from its sites. A learned potential took the relaxation's first steps, and DFT finished it."]}, "run_times": {"this_property": ["r²SCAN single point, 2 runs (10 atoms): 22 s (36 k-points, spin-polarised) and 80 s (180 k-points) on 4 vCPUs.", "r²SCAN relaxation (10 atoms, 36 k-points, 5 steps): 20 s on 4 vCPUs (Intel Xeon 6975P-C).", "r²SCAN single point with band energies, 2 runs (10 atoms, 36 k-points): 6 s (bands at 5 k-points) and 14 s (bands at 68 k-points) on 4 vCPUs (AMD EPYC).", "The learned potential PET-MAD, first guess at the structure, which DFT may not use (10 atoms): 12 s on 4 vCPUs (AMD EPYC).", "r²SCAN single point, 4 runs (10 atoms): from 18 s (36 k-points, spin-polarised) to 24 s (80 k-points) on 4 vCPUs (AMD EPYC), summing to 84 s.", "r²SCAN relaxation (10 atoms, 36 k-points, 5 steps): 17 s on 4 vCPUs (AMD EPYC).", "r²SCAN relaxation (100 atoms, 2×2×2 k-mesh, 5 steps): 2.4 min on 16 vCPUs (AMD EPYC).", "r²SCAN single point with band energies, 4 runs (10 atoms): from 9 s (10 k-points, bands at 4 k-points) to 21 s (36 k-points, bands at 68 k-points) on 4 vCPUs (AMD EPYC), summing to 54 s.", "r²SCAN single point with band energies (100 atoms, 1 k-point, bands at 6 k-points): 72 s on 16 vCPUs (AMD EPYC).", "The learned potential PET-MAD, relaxations of the shaken end members, with the choice of their supercell (100 atoms): 51 s on 4 vCPUs (AMD EPYC).", "HSE06 single point with band energies, 4 runs (10 atoms, bands at 4 k-points): from 20 s to 28 s (both of those: 10 k-points) on 16 vCPUs (AMD EPYC), summing to 1.7 min.", "icet and the learned potential PET-MAD, search for a special quasirandom structure, and its relaxation to start DFT from (100 atoms): 31 s on 4 vCPUs (AMD EPYC).", "r²SCAN+SOC single point with band energies, 2 runs (10 atoms, 10 k-points, bands at 4 k-points): 23 to 31 s each on 4 vCPUs (AMD EPYC).", "HSE06 single point with unfolded bands (100 atoms, 1 k-point, bands at 4 k-points): 40 min on 32 vCPUs (AMD EPYC).", "Together these used 23 vCPU-hours.", "Its runs, timed or not, include those on its pure end members."]}}